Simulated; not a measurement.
{"material": "amorphous W₆₀Ir₄₀", "nominal_atomic_percent": {"Ir": 40.0, "W": 60.0}, "how_its_cells_were_made": "The learned potential PET-MAD-S 1.6 cooled 6 melts of about 100 atoms (starting temperature 2800 to 3100 K) at 67 to 220 K/ps, with its pressure corrected to DFT's, to 45% of their starting temperature, and then to 300 K in a few ps. VASP, in r²SCAN at one k-point, without spin, then relaxed each glass's atoms and volume at 0 K. So fast a quench leaves more disorder than a real glass has, and the composition may really crystallise or unmix.", "cell": "Number 2 of 4. One cell's values scatter about the glass's.", "atoms_in_the_cell": {"Ir": 40, "W": 60}, "structure": {"method": "A learned potential's quench, relaxed in r²SCAN by VASP.", "cubic_cell_side_angstrom": 11.646, "positions_angstrom": {"Ir": [[2.97, 10.91, 9.25], [11.13, 7.18, 6.4], [2.02, 9.08, 5.53], [7.22, 3.02, 4.11], [6.59, 9.59, 6.06], [6.64, 8.85, 8.63], [3.07, 3.57, 3.94], [9.55, 10.49, 2.15], [8.75, 6.85, 5.2], [3.78, 1.06, 4.73], [7.93, 6.42, 7.79], [9.44, 1.95, 9.08], [4.0, 5.06, 5.89], [11.27, 9.81, 6.65], [11.56, 11.11, 9.33], [11.32, 3.83, 10.14], [11.38, 1.22, 2.64], [2.42, 2.87, 11.06], [1.85, 6.85, 9.75], [1.4, 6.71, 4.47], [8.74, 11.17, 6.38], [5.93, 8.6, 11.28], [3.52, 11.34, 2.04], [5.75, 6.24, 1.12], [9.82, 7.47, 2.51], [5.9, 11.12, 0.82], [0.65, 7.5, 1.39], [3.27, 7.52, 0.36], [2.76, 5.9, 2.47], [6.47, 0.56, 5.17], [9.66, 4.77, 6.66], [8.79, 0.86, 3.92], [10.89, 6.48, 10.71], [5.52, 1.47, 2.66], [10.3, 8.85, 0.24], [8.14, 10.4, 11.41], [5.01, 8.76, 2.15], [6.31, 3.91, 10.75], [6.99, 0.87, 8.05], [3.93, 5.29, 10.68]], "W": [[2.37, 1.89, 2.14], [7.98, 0.87, 1.51], [3.98, 7.46, 4.6], [1.83, 11.57, 6.65], [9.36, 3.23, 2.48], [4.44, 10.19, 4.57], [1.55, 5.22, 0.2], [0.58, 10.41, 1.59], [1.73, 11.12, 3.87], [6.89, 10.49, 3.23], [8.5, 2.23, 6.34], [8.54, 8.01, 10.21], [1.66, 9.06, 8.12], [1.19, 1.86, 4.91], [5.52, 7.11, 6.88], [10.96, 0.78, 7.08], [10.48, 2.84, 4.86], [4.6, 2.15, 9.17], [6.9, 5.05, 5.74], [7.27, 3.53, 8.28], [4.16, 7.84, 9.38], [1.81, 1.56, 8.86], [10.86, 8.52, 9.07], [9.04, 4.95, 9.67], [11.47, 3.13, 7.67], [8.97, 10.89, 9.06], [4.1, 3.95, 1.33], [5.27, 4.96, 3.57], [4.85, 4.72, 8.28], [8.87, 9.37, 4.47], [2.31, 4.31, 8.73], [10.56, 5.22, 1.36], [10.87, 11.32, 4.63], [6.35, 6.36, 9.82], [10.66, 5.5, 4.24], [7.14, 1.25, 10.59], [2.48, 8.73, 2.75], [3.6, 9.99, 11.62], [1.16, 9.13, 10.93], [2.93, 2.74, 6.72], [8.92, 8.67, 7.3], [4.58, 0.34, 7.17], [5.62, 2.73, 6.33], [4.61, 1.6, 0.14], [6.5, 7.72, 4.17], [5.54, 10.87, 9.72], [0.07, 5.78, 8.3], [4.16, 9.34, 7.13], [0.08, 2.62, 0.61], [1.1, 4.58, 5.89], [0.72, 4.06, 2.94], [9.01, 2.99, 11.53], [2.49, 6.78, 7.06], [10.4, 0.35, 11.55], [6.71, 3.5, 1.55], [8.23, 5.85, 0.34], [1.54, 0.31, 11.38], [11.54, 8.78, 3.9], [7.64, 8.39, 1.66], [7.91, 5.56, 3.03]]}}, "density": {"method": "The volume that VASP's r²SCAN gave after the learned potential's quench.", "known_error": "Against 31 measured amorphous metals it was 3% high on average, and its root-mean-square error in a change was 9%.", "g_per_cm3": 19.7}, "resistivity": {"method": "Calculated by the Kubo–Greenwood formula, in r²SCAN without spin, by our plane-wave PAW DFT code, at 500 eV on a shifted 3×3×3 mesh. The formula's delta function is broadened to a half-width of 0.1 eV at 1/e of its height. The conductivity is averaged over the axes. The structure is VASP's relaxed one, with no thermal motion, so the temperature enters only by the Fermi function. Spin–orbit coupling, localisation beyond the cell, and a real sample's impurities, voids and surfaces are left out.", "known_error": "It narrowly missed our bar on 93 measured amorphous metals with under 40% of Mn, Fe and Co. It was about 10% low on average, and the root-mean-square error of the logarithm was 26% (32% among films), against 53% for one constant. By a split made afterwards, the 71 that are based on transition metals give 21% against 28%, with 83% of clearly different pairs in the right order, where our bar is 85%. All ten that measure over 300 µΩ cm came out at 0.4 to 0.7 of that. Only one of the 93 held nitrogen, and none was a boride or phosphide of an early transition metal.", "cautions": ["Some of these results are doubtful; see the notes after them."], "at_300_k_microohm_cm": 160.0, "at_other_broadenings_microohm_cm": {"0.05 eV": 160.0, "0.2 eV": 153.0, "0.4 eV": 141.0}, "notes_on_the_results": {"cautions": ["In this cell, the program found no broadening at which the conductivity is level at 300 K.", "Among the checked alloys that were calculated at 100 to 200 µΩ cm, one constant did as well as this method (22%), so a small difference from another such alloy may not be real."]}}, "density_of_states": {"method": "Our sums over the same levels, in r²SCAN without spin, by our plane-wave PAW DFT code, each broadened by exp(−x²/s²) with s = 0.15 eV, and counting both spins.", "known_error": "It wasn't checked against measurements. A measured Sommerfeld coefficient is larger than the bare one, by the electrons' coupling to vibrations and spins.", "at_the_fermi_level_per_ev_and_atom": 0.7}, "run_times": ["r²SCAN ground state and Kubo–Greenwood sums in our DFT code (100 atoms): 401 s on 16 vCPUs (AMD EPYC)."]}